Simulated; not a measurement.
{"film": "amorphous SiO₂ with one OH group to six Si", "guest": "Re", "charge": "+1", "method": "Plane-wave PAW DFT in our DFT code, at Γ, in fixed periodic cells with one added atom of the guest. Many starts were proposed by a learned potential, and r²SCAN found every structure here, with a cutoff of 330 eV, coarse grids and a held total spin. Energies are single points at those structures, with a free spin and the program's search for lower electronic states, in r²SCAN, r²SCAN+rVV10 and PBEsol at 570 eV, and in HSE06 and DD-PBE0 at 510 eV. (The cutoffs are smooth, and the program's warnings quote their upper ends, 10% higher.) Another method may prefer another site, spin or path than r²SCAN's. DD-PBE0 is PBE0 with 1/ε∞ of exact exchange, here 0.47. A full shell with a wide gap was tested for a magnetic state only in r²SCAN. There is no spin–orbit coupling, and no thermal or zero-point term. A cell's highest filled and lowest empty Kohn–Sham levels are given where they lie at the guest, shifted for its images, which can put them outside the gap.", "cells": "The film is modelled by 5 periodic cells, with no surface, which were chosen from 12 for a low energy and a wide gap. Each was built from chosen groups, with no dangling bond, by Wooten, Winer and Weaire's bond switching on our own rough springs, at a chosen 2.15 g/cm³, so its chemistry is assumed, and a deposited film has more defects. The learned potential PET-MAD-S 1.6 then relaxed each, with or without a brief anneal, and kept whichever of 60 or more local disturbances lowered it, and r²SCAN+rVV10 relaxed it to zero stress. This record uses 3 of them.", "check_against_measurements": "This film and charge haven't been checked. In the method's main check, which it missed, singly charged ions' barriers in SiO₂ and As₂Se₃ were about a quarter too low. Six looser comparisons were from 56% too low to 31% too high, and four disputed or doubtful measurements were missed by factors of 2 to 9.", "known_errors": "Cells' barriers scatter by a median 21% of their mean. A missed chain leaves a barrier too high, and a missed site too low. Searched twice as hard from another seed, 11 barriers under 2.8 eV moved by a mean of 7% (37% at worst). Higher ones are usually too high: 11 moved by a mean of 12% (39% at worst), mostly downwards. The RPA, at r²SCAN's structures, differed from 113 full shells' barriers by a mean of 4%, and VASP's r²SCAN from 14 barriers by 1%. In cells four times as large, 9 barriers at charge +1 moved by a mean of 1.4%, and 3 other saddles weren't found again. Real films have rarer and deeper traps, and other defects, than a few small cells do.", "film_alone": {"atoms_in_a_cell": {"Si": 36, "O": 75, "H": 6}, "density_g_per_cm3": 2.2, "r²SCAN_permittivity_at_Γ_as_a_median_of_three_cells": {"static": 3.94, "optical": 2.13}, "gap_at_Γ_eV": {"r²SCAN": 6.36, "r²SCAN+rVV10": 6.23, "PBEsol": 5.64, "HSE06": 7.5, "DD-PBE0": 10.59}}, "definitions": "A cell's barrier is the highest top on the lowest chain of hops found that takes the guest from its lowest site to a site at least 10 Å away, and counts from the lowest site. The search, in r²SCAN, pulled the guest from the low sites in many directions, ran elastic bands between some of them, converged the saddles that mattered, and relaxed to both sides of each. The other methods were run only at the first site and r²SCAN's one or two highest tops, so they can miss their own highest. It's that atom's own barrier, with no field and no other defect. The charge is the whole cell's, and the barrier has no correction for its images. The film's strain energy is that of its atoms as they stand, with the guest taken away, over the untouched film. Its lasting change compares the last site with the first, each emptied and relaxed. Two of the film's atoms count as bonded up to 0.33 Å over their covalent radii's sum, unless both are Si, Ge, B or P and they share two or more N, O or C neighbours. A bond is listed as broken or made only if their distance also changes by over 0.5 Å, and a metal's contacts with metals, Si or Ge aren't listed.", "this_charge's_mean_energy_over_the_stablest_at_mid-gap_eV": {"r²SCAN": 0.0, "HSE06": 0.0}, "mean_barrier_eV": {"r²SCAN": 3.07, "r²SCAN+rVV10": 3.04, "PBEsol": 3.01, "HSE06": 3.13, "DD-PBE0": 3.28}, "methods_spread_percent_of_r²SCAN's": 9, "methods_agree_on_the_cells'_order": true, "rates": {"about": "log₁₀ of the rate a second of such a move, from each method's mean barrier, with an assumed prefactor of 10¹³ a second, no field, and the film and the charge unchanged. An error of 0.2 eV is 1.5 powers of ten at 400 °C.", "100 °C": {"r²SCAN": -28.5, "r²SCAN+rVV10": -28.1, "PBEsol": -27.7, "HSE06": -29.3, "DD-PBE0": -31.3, "r²SCAN's_slowest_and_fastest_cells": [-32.5, -20.7]}, "400 °C": {"r²SCAN": -10.0, "r²SCAN+rVV10": -9.8, "PBEsol": -9.5, "HSE06": -10.4, "DD-PBE0": -11.6, "r²SCAN's_slowest_and_fastest_cells": [-12.2, -5.7]}}, "by_cell": {"cell 1": {"search": "13 paths that a learned potential proposed, 686 pulls (151 of them drawing together atoms of the film that had lost a bond) and 17 bands met 444 sites and 49 converged saddles, in 30,404 force calls, of which the last 7,423 gained little or nothing.", "barrier_eV": {"r²SCAN": 3.34, "r²SCAN+rVV10": 3.31, "PBEsol": 3.16, "HSE06": 3.42, "DD-PBE0": 3.63}, "r²SCAN": {"lowest_site": {"film's_bonds_changed": {"broken": {"O–H": 1}}, "neighbours_Å": "H 1.63, O 1.93, O 2.12, O 2.16, O 2.21, O 2.48", "guest's_Bader_charge_e": 1.51, "cell's_moment_μB": 2.0, "guest's_Hirshfeld_moment_μB": 1.6, "highest_filled_level": {"over_the_film's_valence_edge_eV": 2.9, "share_on_the_guest": 0.69}, "lowest_empty_level": {"over_the_film's_valence_edge_eV": 4.34, "share_on_the_guest": 0.62}, "film's_strain_energy_eV": 6.56, "atoms_within_3.6_Å_of_the_guest_xyz": "H 0.01 0.67 -1.48; O -0.58 -1.80 -0.38; O 2.09 0.03 -0.32; O -2.08 0.44 0.36; O 0.49 1.65 1.39; O -0.15 -0.61 2.40; H -2.13 1.42 0.47; H 2.29 0.49 -1.15; Si 0.48 0.82 2.85; Si -1.86 -2.52 0.30; Si 0.09 3.19 0.90; Si -3.40 -0.26 -0.37; Si 3.26 -1.07 0.18; O -1.46 3.12 0.38; Si -1.57 -1.21 2.98; O -2.04 -2.28 1.90"}, "highest_top": {"distance_from_the_lowest_site_Å": 8.1, "film's_bonds_changed_since_then": {"broken": {"Si–O": 1, "O–H": 2}, "made": {"Si–O": 1, "O–H": 2}}, "neighbours_Å": "H 1.63, O 2.08, O 2.13, O 2.15, O 2.20, O 2.51", "guest's_Bader_charge_e": 1.53, "cell's_moment_μB": 2.0, "guest's_Hirshfeld_moment_μB": 1.67, "highest_filled_level": {"over_the_film's_valence_edge_eV": 2.25, "share_on_the_guest": 0.73}, "lowest_empty_level": {"over_the_film's_valence_edge_eV": 3.7, "share_on_the_guest": 0.7}, "film's_strain_energy_eV": 8.21, "atoms_within_3.6_Å_of_the_guest_xyz": "H -0.65 -0.18 1.48; O -1.55 1.38 -0.14; O 1.25 1.47 0.90; O 1.70 -1.02 0.85; O -0.80 -0.74 -1.92; O 1.63 -0.41 -1.86; H -1.31 2.32 -0.03; Si 2.23 0.34 1.65; H 2.11 0.40 -2.14; Si 0.55 -1.27 -2.74; O -1.51 -2.72 0.08; Si -3.12 0.83 -0.04; O -3.18 -0.47 0.90; Si 0.82 3.07 1.32; Si -2.35 -0.60 -2.51"}, "hops": [{"top_eV": 2.74, "neighbours_at_the_top_Å": "H 1.64, O 2.04, O 2.11, O 2.29, O 2.58", "next_site_eV": 0.27, "neighbours_there_Å": "H 1.64, O 1.89, O 2.22, O 2.23, O 2.36", "guest_moves_Å": 6.9, "film's_largest_move_Å": 6.3, "lesser_sites_passed": 13}, {"top_eV": 2.22, "neighbours_at_the_top_Å": "H 1.62, O 1.90, O 2.04, O 2.08, H 2.13, O 2.15, Si 2.40", "next_site_eV": 0.24, "neighbours_there_Å": "H 1.62, O 1.92, O 2.16, O 2.22, O 2.35, O 2.62", "guest_moves_Å": 3.8, "film's_largest_move_Å": 6.5, "lesser_sites_passed": 14}, {"top_eV": 3.34, "neighbours_at_the_top_Å": "H 1.63, O 2.08, O 2.13, O 2.15, O 2.20, O 2.51", "next_site_eV": 0.77, "neighbours_there_Å": "H 1.61, O 2.03, O 2.10, O 2.19, O 2.25", "guest_moves_Å": 1.8, "film's_largest_move_Å": 2.6, "lesser_sites_passed": 3}, {"top_eV": 2.52, "top_is": "the highest point of a pull or a band, as no saddle converged", "neighbours_at_the_top_Å": "H 1.64, O 1.93, O 2.17, O 2.18, O 2.27, Si 2.38, O 2.61", "next_site_eV": 0.19, "neighbours_there_Å": "H 1.63, O 1.88, O 1.91, O 2.24, O 2.31, Si 2.45", "guest_moves_Å": 1.6, "film's_largest_move_Å": 1.7, "lesser_sites_passed": 1}, {"top_eV": 2.14, "top_is": "the highest point of a pull or a band, as no saddle converged", "neighbours_at_the_top_Å": "H 1.63, O 1.95, O 1.97, O 2.06, Si 2.47", "next_site_eV": 0.42, "neighbours_there_Å": "H 1.63, O 1.84, O 1.93, O 2.12, Si 2.47, O 2.60", "guest_moves_Å": 1.0, "film's_largest_move_Å": 2.3}, {"top_eV": 2.55, "neighbours_at_the_top_Å": "H 1.61, O 1.95, O 2.04, O 2.10, O 2.47", "next_site_eV": 1.76, "neighbours_there_Å": "H 1.61, O 1.92, O 2.10, O 2.14, O 2.37", "guest_moves_Å": 4.7, "film's_largest_move_Å": 5.2, "lesser_sites_passed": 4}], "film's_bonds_changed_at_the_end": {"broken": {"Si–O": 4, "O–H": 2}, "made": {"Si–O": 4, "O–H": 2}}, "lasting_change_in_the_film_eV": 0.19}}, "cell 2": {"search": "5 paths that a learned potential proposed, 264 pulls (7 of them drawing together atoms of the film that had lost a bond) and 7 bands met 146 sites and 24 converged saddles, in 8,836 force calls, of which the last 3,743 gained little or nothing.", "barrier_eV": {"r²SCAN": 2.5, "r²SCAN+rVV10": 2.47, "PBEsol": 2.44, "HSE06": 2.54, "DD-PBE0": 2.55}, "r²SCAN": {"lowest_site": {"film's_bonds_changed": {"broken": {"O–H": 1}}, "neighbours_Å": "H 1.65, O 1.91, O 2.23, O 2.31", "guest's_Bader_charge_e": 1.59, "cell's_moment_μB": 4.0, "guest's_Hirshfeld_moment_μB": 3.46, "highest_filled_level": {"over_the_film's_valence_edge_eV": 0.84, "share_on_the_guest": 0.56}, "lowest_empty_level": {"over_the_film's_valence_edge_eV": 3.22, "share_on_the_guest": 0.76}, "film's_strain_energy_eV": 6.21, "atoms_within_3.6_Å_of_the_guest_xyz": "H -1.47 0.70 -0.23; O -0.44 -1.64 -0.87; O 0.58 1.93 0.95; O 2.01 -0.95 0.61; H 1.98 -1.70 1.26; O 2.57 0.12 -1.62; O -2.02 -0.81 2.50; Si -0.59 2.65 1.96; Si 3.23 -0.83 -0.49; Si -0.40 -3.25 -1.02; Si 1.97 2.79 0.43; O 2.07 2.64 -1.18; O -1.23 1.57 2.95"}, "highest_top": {"distance_from_the_lowest_site_Å": 2.1, "film's_bonds_changed_since_then": {"made": {"O–H": 1}}, "neighbours_Å": "H 1.84, O 2.12", "guest's_Bader_charge_e": 0.98, "cell's_moment_μB": 4.0, "guest's_Hirshfeld_moment_μB": 3.63, "highest_filled_level": {"over_the_film's_valence_edge_eV": 1.8, "share_on_the_guest": 0.52}, "lowest_empty_level": {"over_the_film's_valence_edge_eV": 3.83, "share_on_the_guest": 0.78}, "film's_strain_energy_eV": 1.6, "atoms_within_3.6_Å_of_the_guest_xyz": "H -1.64 -0.32 0.75; O -1.53 -1.30 0.10; O 1.82 1.05 0.28; O 1.55 -0.08 2.54; Si 2.65 0.11 1.40; Si -1.22 -2.83 0.72; O 1.15 2.50 -1.72; O -0.19 -2.67 1.95; Si 2.09 2.56 -0.44; O 3.04 -1.27 0.65; O -1.18 1.75 -2.72; H 1.52 -0.84 3.15"}, "hops": [{"top_eV": 2.5, "neighbours_at_the_top_Å": "H 1.84, O 2.12", "next_site_eV": 1.98, "neighbours_there_Å": "O 2.05, O 2.09", "guest_moves_Å": 2.0, "film's_largest_move_Å": 2.5, "lesser_sites_passed": 3}, {"top_eV": 2.45, "neighbours_at_the_top_Å": "O 2.08, O 2.34, O 2.52", "next_site_eV": 2.12, "neighbours_there_Å": "O 2.12, O 2.13, O 2.72", "guest_moves_Å": 2.0, "film's_largest_move_Å": 1.5}, {"top_eV": 2.46, "neighbours_at_the_top_Å": "H 1.86, O 2.16, O 2.75", "next_site_eV": 0.43, "neighbours_there_Å": "H 1.64, O 1.91, O 2.22, O 2.37", "guest_moves_Å": 0.3, "film's_largest_move_Å": 2.5}, {"top_eV": 0.84, "neighbours_at_the_top_Å": "H 1.64, O 1.89, O 2.42, O 2.43, O 2.66", "next_site_eV": 0.46, "neighbours_there_Å": "H 1.64, O 1.88, O 2.17, O 2.42", "guest_moves_Å": 1.3, "film's_largest_move_Å": 1.5}, {"top_eV": 0.84, "neighbours_at_the_top_Å": "H 1.63, O 1.87, O 2.42, O 2.49, O 2.62", "next_site_eV": 0.46, "neighbours_there_Å": "H 1.63, O 1.90, O 2.16, O 2.55", "guest_moves_Å": 1.3, "film's_largest_move_Å": 2.4}, {"top_eV": 2.49, "neighbours_at_the_top_Å": "H 1.64, O 1.93, O 2.61, O 2.63, O 2.67", "next_site_eV": 2.03, "neighbours_there_Å": "H 1.64, O 1.95, O 2.21, O 2.42", "guest_moves_Å": 5.3, "film's_largest_move_Å": 4.0, "lesser_sites_passed": 4}], "film's_bonds_changed_at_the_end": {"broken": {"O–H": 1}, "made": {"O–H": 1}}, "lasting_change_in_the_film_eV": 0.07}}, "cell 3": {"search": "10 paths that a learned potential proposed, 448 pulls (34 of them drawing together atoms of the film that had lost a bond) and 12 bands met 212 sites and 43 converged saddles, in 17,391 force calls, of which the last 7,219 gained little or nothing.", "barrier_eV": {"r²SCAN": 3.37, "r²SCAN+rVV10": 3.33, "PBEsol": 3.41, "HSE06": 3.44, "DD-PBE0": 3.67}, "r²SCAN": {"lowest_site": {"film's_bonds_changed": {"broken": {"Si–O": 1, "O–H": 1}, "made": {"Si–O": 1}}, "neighbours_Å": "H 1.66, O 1.91, O 2.18, O 2.24", "guest's_Bader_charge_e": 1.61, "cell's_moment_μB": 4.0, "guest's_Hirshfeld_moment_μB": 3.46, "highest_filled_level": {"over_the_film's_valence_edge_eV": 1.11, "share_on_the_guest": 0.57}, "lowest_empty_level": {"over_the_film's_valence_edge_eV": 3.6, "share_on_the_guest": 0.74}, "film's_strain_energy_eV": 6.31, "atoms_within_3.6_Å_of_the_guest_xyz": "H -0.73 0.48 -1.41; O 1.46 1.23 -0.05; O -1.39 -1.67 0.12; O 1.21 -0.76 1.72; H -1.13 -2.32 -0.57; H 0.77 -1.27 2.43; O 1.81 -1.73 -1.47; O -1.70 -1.04 2.53; Si 2.41 1.80 -1.23; Si -2.09 -2.25 1.53; O -0.41 3.43 -0.48; Si 2.87 -1.01 1.72"}, "highest_top": {"distance_from_the_lowest_site_Å": 9.6, "film's_bonds_changed_since_then": {"broken": {"Si–O": 1}, "made": {"Si–O": 1, "O–H": 1}}, "neighbours_Å": "O 2.03, O 2.30", "guest's_Bader_charge_e": 0.78, "cell's_moment_μB": 4.0, "guest's_Hirshfeld_moment_μB": 3.61, "highest_filled_level": {"over_the_film's_valence_edge_eV": 2.84, "share_on_the_guest": 0.82}, "lowest_empty_level": {"over_the_film's_valence_edge_eV": 3.77, "share_on_the_guest": 0.59}, "film's_strain_energy_eV": 0.72, "atoms_within_3.6_Å_of_the_guest_xyz": "O 0.69 -0.91 1.68; O -2.25 0.39 -0.23; H -0.02 -1.18 2.30; O -1.44 1.56 1.80; O 0.27 1.55 -2.65; Si -2.79 -0.47 -1.52; Si 2.30 -1.32 1.90; Si -2.80 1.42 0.95; O -1.85 0.08 -2.74; O 3.13 0.01 1.54; O -2.62 -2.03 -1.28"}, "hops": [{"top_eV": 2.57, "neighbours_at_the_top_Å": "H 1.64, O 2.01, O 2.08, O 2.58, O 2.60", "next_site_eV": 1.91, "neighbours_there_Å": "H 1.65, O 1.87, O 2.18, O 2.33", "guest_moves_Å": 1.0, "film's_largest_move_Å": 2.8, "lesser_sites_passed": 1}, {"top_eV": 2.91, "neighbours_at_the_top_Å": "H 1.62, O 2.03, O 2.14, O 2.38, O 2.59", "next_site_eV": 0.45, "neighbours_there_Å": "H 1.64, O 1.89, O 2.19, O 2.49, O 2.53", "guest_moves_Å": 3.4, "film's_largest_move_Å": 4.9, "lesser_sites_passed": 1}, {"top_eV": 3.36, "neighbours_at_the_top_Å": "H 1.66, O 2.11, O 2.15, O 2.58", "next_site_eV": 2.64, "neighbours_there_Å": "O 2.07, O 2.11, O 2.52", "guest_moves_Å": 3.0, "film's_largest_move_Å": 2.0, "lesser_sites_passed": 2}, {"top_eV": 3.32, "neighbours_at_the_top_Å": "O 2.09, O 2.23, O 2.50", "next_site_eV": 2.86, "neighbours_there_Å": "O 2.02, O 2.09, O 2.75, O 2.76", "guest_moves_Å": 6.0, "film's_largest_move_Å": 1.9, "lesser_sites_passed": 8}, {"top_eV": 3.37, "neighbours_at_the_top_Å": "O 2.03, O 2.30", "next_site_eV": 2.45, "neighbours_there_Å": "O 2.11, O 2.13", "guest_moves_Å": 2.2, "film's_largest_move_Å": 2.2, "lesser_sites_passed": 2}, {"top_eV": 3.13, "neighbours_at_the_top_Å": "O 2.08, O 2.43, O 2.58", "next_site_eV": 2.84, "neighbours_there_Å": "O 2.09, O 2.13", "guest_moves_Å": 1.2, "film's_largest_move_Å": 0.8}], "film's_bonds_changed_at_the_end": {"broken": {"Si–O": 1}, "made": {"Si–O": 1, "O–H": 1}}, "lasting_change_in_the_film_eV": 0.06}}}, "doubts": ["Some of these results are doubtful; see the notes after them."], "notes_on_the_results": {"doubts": ["In the single step over the highest top in cell 2, one of the film's atoms moves 2.8 Å, and the guest only 0.1 Å. That may be what frees the guest, or a lower chain may avoid it.", "At the highest top in cell 3, the state in DD-PBE0 has a moment of about 6 μB, but the structure was found with 4.", "At the highest top in cell 3, the program questions the state or energy in DD-PBE0 (changed_orbitals)."]}, "run_times": ["further relaxations at one charge, in r²SCAN at the searches' cutoff, in our DFT code, 3 runs (118 atoms): 214 to 312 s each on one H100.", "a stretch of the search for hops, in r²SCAN at the searches' cutoff, in our DFT code, 8 runs (118 atoms): 685 to 2,806 s each on one H100.", "searches for saddles and their ends with a learned potential, and not DFT, 6 runs (118 atoms): 589 to 615 s each on one shared H100.", "saddles from proposed paths, in r²SCAN at the searches' cutoff, in our DFT code, 3 runs (118 atoms): 179 to 1,452 s each on one H100.", "bands that could complete a lower chain, in r²SCAN at the searches' cutoff, in our DFT code, 2 runs (118 atoms): 72 to 255 s each on one H100.", "single points in r²SCAN, with the search for lower states, in our DFT code, 12 runs (117 to 118 atoms): 74 to 1,362 s each on 8 vCPUs (AMD EPYC 9755).", "single points in r²SCAN, then r²SCAN+rVV10, then PBEsol, with the search for lower states, in our DFT code, 8 runs (118 atoms): 292 to 778 s each on 8 vCPUs (AMD EPYC 9755).", "single points in HSE06, then DD-PBE0, with the search for lower states, in our DFT code, 8 runs (118 atoms): 32 to 58 s each on one H100.", "relaxations of the film with the guest taken out, in r²SCAN at the searches' cutoff, in our DFT code, 3 runs (117 atoms): 351 to 1,146 s each on 4 vCPUs (AMD EPYC 9755)."]}